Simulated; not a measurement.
{"formula": "CsAlSiO4", "space_group": "Pna2_1", "property": "effective masses", "method": {"name": "r²SCAN without spin–orbit coupling or phonons, as the bare bands' conductivity masses, averaged over each edge's carriers at 300 K", "program": "The DFT code and BoltzTraP2 26.3.1", "known_error": "We have no test on bands as narrow as its holes', whose masses depend strongly on the functional, and whose real carriers often hop as small polarons, while in our tests the electrons' masses of 12 semiconductors were 8% off HSE06's."}, "notes": ["A carrier's mass is the harmonic mean over directions.", "The distance to the next band is the least at one k-point, among the states within 0.1 eV of the edge.", "The remaining notes are on the crystal's structure and ground state.", "The gap in r²SCAN is typically 20 to 30% too narrow, by our tests."], "values": {"electron_mass_mₑ": 0.44, "electron_masses_by_direction_mₑ": {"along b": 0.43, "along c": 0.44, "along a": 0.46}, "electron_density_of_states_mass_mₑ": 0.44, "effective_density_of_conduction_states_at_300_K_per_cm3": 7.2e+18, "conduction_bottom_at": "Γ", "distance_to_the_next_conduction_band_eV": 1.18, "hole_mass_mₑ": 3.3, "hole_masses_by_direction_mₑ": {"along b": 2.9, "along c": 3.2, "along a": 3.9}, "hole_density_of_states_mass_mₑ": 5.6, "effective_density_of_valence_states_at_300_K_per_cm3": 3.3e+20, "valence_top_at": "Γ", "distance_to_the_next_valence_band_eV": 0.0}, "structure": {"cell": {"a": 8.938, "b": 9.445, "c": 5.435}, "sites": [["Cs", "4a", 0.0007, 0.2017, 0], ["Al", "4a", 0.1833, 0.5842, -0.0087], ["Si", "4a", 0.19, 0.4154, 0.491], ["O", "4a", 0.0099, 0.4116, 0.4908], ["O", "4a", 0.2483, 1.0132, 0.7661], ["O", "4a", 0.2474, 0.7563, 0.9552], ["O", "4a", 0.2481, 0.9808, 0.2486]], "relaxed_in": "r²SCAN", "starting_structure": "a measured one from the Crystallography Open Database"}, "ground_state": {"method": "r²SCAN", "program": "dft", "energy_above_hull_meV_per_atom": 0, "magnetic_order": "none"}, "run_times": {"this_property": ["r²SCAN single point with band energies, 5 runs (28 atoms, 24 k-points): from 19 s (bands at 35 k-points) to 61 s (bands at 320 k-points) on 16 vCPUs (AMD EPYC), summing to 3.4 min.", "BoltzTraP2, band interpolation and Boltzmann transport (28 atoms, 9 bands, 395 irreducible k-points): 5 s on 4 vCPUs (Intel Xeon).", "Together these used 54 vCPU-minutes."]}}